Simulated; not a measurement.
{"formula": "NaHgMnCl5", "space_group": "C2/c", "property": "band gap", "method": {"name": "HSE06, without phonons or spin–orbit coupling, but for the values that name the coupling", "program": "dft", "known_error": "We have no test on such magnets, and in our tests on 44 magnetic insulators of 3d metals HSE06 missed the measured gap by 0.7 eV on average."}, "notes": ["Whether the gap is direct is judged in the zone of the magnetic cell, which is twice as large as the crystal's primitive cell and folds its bands.", "Excitations within a partly filled d shell can absorb light far below this gap.", "That is with the moments along c, and is only an estimate, since a magnet's band edges may be other states in the two methods.", "The remaining notes are on the crystal's structure and ground state.", "r²SCAN+U+rVV10 can choose the wrong magnetic order, or give one to a crystal that really has none."], "structure": {"cell": {"a": 8.479, "b": 11.522, "c": 9.094, "beta": 111.54}, "sites": [["Na", "4e", 0, 0.3613, 0.25], ["Hg", "4a", 0, 0, 0], ["Mn", "4e", 0, 0.6856, 0.25], ["Cl", "4e", 0, 0.1024, 0.25], ["Cl", "8f", 0.1558, 0.1972, 0.64], ["Cl", "8f", 0.1679, 0.4389, 0.9542]], "relaxed_in": "r²SCAN+U+rVV10 (U = 1.7 eV on Mn)", "starting_structure": "a calculated one from the Alexandria database"}, "values": {"band_gap_eV": 3.22, "gap_type": "direct", "least_direct_gap_eV": 3.22, "band_gap_with_spin_orbit_eV": 3.2, "sizes_of_the_largest_moments_within_atomic_spheres_μB": {"Mn": 4.33}}, "ground_state": {"method": "r²SCAN+U+rVV10", "program": "dft", "energy_above_hull_meV_per_atom": 80, "band_gap_eV": 2.42, "band_gap_with_spin_orbit_eV": 2.4, "magnetic_order": "antiferromagnetic"}, "notes_on_the_results": {"notes": ["The gap with spin–orbit coupling is HSE06's, less the 0.02 eV that the coupling takes from the gap in r²SCAN+U+rVV10 on this structure."]}, "run_times": {"this_property": ["HSE06 single point with band energies (32 atoms, 12 k-points, bands at 6 k-points, spin-polarised): 44 s on 32 vCPUs (AMD EPYC)."]}}